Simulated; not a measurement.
{"formula": "NaNi3O6", "space_group": "C2/m", "property": "refractive index and optical absorption", "method": {"name": "r²SCAN+U by independent particles, moved to HSE06's gap, without excitons, local fields, phonons or spin–orbit coupling", "program": "dft", "known_error": "We have no test on magnets, and in our tests on 54 other crystals with direct gaps over 1.2 eV, it missed the refractive index measured below the gap by 3% on average."}, "notes": ["The onsets share the error of HSE06's gap. In our tests on 44 magnetic insulators of 3d metals, HSE06 missed the measured gap, mostly an edge of absorption, by 0.7 eV on average, and was usually too wide.", "Coordinates of k are in the reciprocal axes of the conventional cell.", "The remaining notes are on the crystal's structure and ground state.", "In our tests on oxides, the gap in r²SCAN with a U missed measured ones by 0.5 eV on average, and was about as often too wide as too narrow.", "r²SCAN+U can choose the wrong magnetic order, or give one to a crystal that really has none."], "caution": "Some of these results are doubtful; see the notes after them.", "values": {"refractive_index_at_long_wavelengths": 2.43, "electronic_permittivity": 5.92, "refractive_index_at_589_nm": 2.66, "refractive_index_at_589_nm_by_polarisation": {"nearly perpendicular to the ab plane": 2.17, "along b": 2.88, "at 5° from a": 2.88}, "birefringence_at_long_wavelengths": 0.556, "birefringence_at_589_nm": 0.715, "abbe_number": null, "onset_of_direct_absorption_at_1_per_μm_eV": 2.43, "onset_above_band_gap_eV": 0.07, "onset_of_direct_absorption_at_10_per_μm_eV": 3.2, "direct_absorption_at_589_nm_per_μm": 0, "efficiency_of_an_ideal_solar_cell_0.5_μm_thick_by_direct_absorption_percent": 13.0}, "structure": {"cell": {"a": 4.914, "b": 8.298, "c": 5.901, "beta": 107.41}, "sites": [["Na", "2a", 0, 0, 0], ["Ni", "2d", 0, 0.5, 0.5], ["Ni", "4h", 0, 0.1661, 0.5], ["O", "4i", 0.2034, 0, 0.6803], ["O", "8j", 0.2326, 0.3334, 0.6691]], "relaxed_in": "r²SCAN+U (U = 2.4 eV on Ni)", "starting_structure": "a calculated one, made by putting other elements into a structure from the Materials Project or the Crystallography Open Database and relaxing it with the learned potential PET-OMat"}, "ground_state": {"method": "r²SCAN+U", "program": "dft", "energy_above_hull_meV_per_atom": 21, "magnetic_order": "ferromagnetic", "kind_of_order_is_decided_in_this_method": false}, "notes_on_the_results": {"notes": ["Every transition is moved up by 1.48 eV, which makes the least direct gap 2.42 eV, as in HSE06. The band gap in HSE06 is 2.37 eV, and without phonons nothing is absorbed between the two.", "The transition across r²SCAN+U's least direct gap, at a point near k = (0.25, 1, 0.17), is weak: its Kane energy 2|p|²/m is 0.05 eV, as a mean over polarisations. The first transition at that point whose mean Kane energy is 1 eV or more lies 2.86 eV higher.", "Some polarisation reaches 1 per μm at 2.42 eV, and at 2.80 eV all of them do, a spread of 0.38 eV. The first polarisation lies along b and the last perpendicular to the ab plane, 90° apart.", "Up to 9 eV, the mean ε₂, smoothed by 0.1 eV, has peaks of 2.0 at 3.3 eV and 14 at 4.5 eV.", "The mean index rises by 0.2542 from 656 to 486 nm, for an Abbe number of 6.6, which doesn't count, since the crystal absorbs at or near those wavelengths.", "Sunlight (AM1.5G) offers 8.0 mA/cm² above the band gap of 2.37 eV, of which a film 500 nm thick on a mirror, with no reflection at its front, absorbs 6.8 by direct transitions. With only the radiative loss of a perfect absorber with that gap, a film's efficiency would be 13.0%. That is as uncertain as the absorption near the edge.", "The shift exceeds the gap that it corrects, so the strength of the absorption near the edge is uncertain. Where that absorption is strong, the index is uncertain too, even at long wavelengths. In a magnet one shift for all transitions is crude, and those within an ion's own shell, which colour many such crystals, are missing.", "The remaining notes are on the crystal's structure and ground state.", "The magnetic order is undecided, since the lowest states are too close to rank with confidence.", "The gap depends on the order: in r²SCAN+U and on the same k-points, another state, with opposed spins and no net moment, has a gap that is 0.09 eV wider."]}, "run_times": {"this_property": ["HSE06 single point with band energies (10 atoms, 63 k-points, bands at 9 k-points, spin-polarised): 39 s on 16 vCPUs (Intel Xeon).", "r²SCAN+U single point with independent-particle optics (10 atoms, 384 k-points, 93 bands, k·p interpolation between the k-points, spin-polarised): 32 s on 16 vCPUs (Intel Xeon).", "r²SCAN+U single point with independent-particle optics (10 atoms, 384 k-points, 1 k-point for the optics, 29 empty bands, spin-polarised): 42 s on 16 vCPUs (Intel Xeon).", "Together these used 30 vCPU-minutes."]}}